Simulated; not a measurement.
{"formula": "NaY(BH4)4", "space_group": "C222_1", "property": "effective masses", "method": {"name": "r²SCAN without spin–orbit coupling or phonons, as the bare bands' conductivity masses, averaged over each edge's carriers at 300 K", "program": "The DFT code and BoltzTraP2 26.3.1", "known_error": "We have no test on bands as narrow as its holes', whose masses depend strongly on the functional, and whose real carriers often hop as small polarons, while in our tests the electrons' masses of 12 semiconductors were 8% off HSE06's."}, "notes": ["A carrier's mass is the harmonic mean over directions.", "The distance to the next band is the least at one k-point, among the states within 0.1 eV of the edge.", "Coordinates of k are in the reciprocal axes of the conventional cell.", "The remaining notes are on the crystal's structure and ground state.", "The gap in r²SCAN is typically 20 to 30% too narrow, by our tests."], "values": {"electron_mass_mₑ": 1.7, "electron_masses_by_direction_mₑ": {"along a": 1.4, "along b": 1.4, "along c": 3.2}, "electron_density_of_states_mass_mₑ": 2.4, "effective_density_of_conduction_states_at_300_K_per_cm3": 9.5e+19, "conduction_bottom_at": "near k = (0, 1, 0.25)", "distance_to_the_next_conduction_band_eV": 0.0, "hole_mass_mₑ": 6.1, "hole_masses_by_direction_mₑ": {"along a": 3.0, "along c": 9.4, "along b": 19}, "hole_density_of_states_mass_mₑ": 14, "effective_density_of_valence_states_at_300_K_per_cm3": 1.3e+21, "valence_top_at": "near k = (0.5, 0.5, 0.33)", "distance_to_the_next_valence_band_eV": 0.0}, "structure": {"cell": {"a": 8.561, "b": 12.145, "c": 9.133}, "sites": [["Na", "4a", 0.0645, 0, 0], ["Y", "4b", 0, 0.6547, 0.25], ["B", "8c", 0.0019, 0.2276, 0.9698], ["B", "8c", 0.2382, 0.4614, 0.7508], ["H", "8c", -0.0003, 0.1729, 0.4211], ["H", "8c", 0.0314, 0.3241, 0.9998], ["H", "8c", 0.102, 0.1976, 0.8807], ["H", "8c", 0.125, 0.2255, 0.5942], ["H", "8c", 0.1411, 0.4948, 0.8395], ["H", "8c", 0.1438, 0.0149, 0.7433], ["H", "8c", 0.1755, 0.466, 0.6291], ["H", "8c", 0.236, 0.1362, 0.2764]], "relaxed_in": "r²SCAN", "starting_structure": "a calculated one from the Materials Project"}, "ground_state": {"method": "r²SCAN", "program": "dft", "energy_above_hull_meV_per_atom": 14, "magnetic_order": "none"}, "run_times": {"this_property": ["r²SCAN single point with band energies, 6 runs (44 atoms, 3×3×3 k-mesh): from 10 s (bands at 32 k-points) to 39 s (bands at 320 k-points) on 16 vCPUs (AMD EPYC), summing to 2.7 min.", "r²SCAN single point with band energies (44 atoms, 3×3×3 k-mesh, bands at 2 k-points): 28 s on 4 vCPUs (Intel Xeon).", "BoltzTraP2, band interpolation and Boltzmann transport (44 atoms, 12 bands, 513 irreducible k-points): 27 s on 4 vCPUs (AMD EPYC).", "Together these used 47 vCPU-minutes."]}}